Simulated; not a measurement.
{"conductor": "Ir (fcc)", "boundary": "Σ27 (115)[1-10] symmetric tilt boundary", "disorientation_deg": 31.6, "series": ["The resistance of grain boundaries in Ir (fcc): symmetric tilt about [1-10]", "The resistance of the Σ27 (115)[1-10] symmetric tilt boundary in cubic conductors"], "method": "Landauer transmission at zero bias between two semi-infinite perfect crystals, from plane-wave PAW DFT in our DFT code, in r²SCAN, PBEsol, LAK (the meta-GGA of Lebeda, Aschebrock and Kümmel) and PBEsol+SOC (with spin–orbit coupling), all on one structure. The junction's potential comes from a slab of 128 atoms, with about 15 Å or more of each crystal, k-points that span 38 Å or more, a Gaussian smearing of 0.1 eV and no search for lower electronic states. The program then solved that slab again with Fermi–Dirac occupations at 300 K, on k-points that it chose for an error of 1% in the resistance (158 inequivalent ones in r²SCAN, where the table of runs counts the first run's). Each crystal's potential comes from a bulk run of its own. The plane waves fade out smoothly around 570 eV in r²SCAN, 330 eV in PBEsol, 570 eV in LAK and 330 eV in PBEsol+SOC. The conductance per area, G, is averaged over the electrons' energies at 300 K, with the atoms at rest, and is summed over 520 inequivalent k-points in r²SCAN, which the program refined. With G₁ and G₂ the perfect crystals' ballistic conductances, the specific resistance is 1/G − (1/G₁ + 1/G₂)/2, a formula that takes the arriving electrons' directions to be randomised. 1 fΩ m² is 10⁻¹⁵ Ω m².", "structure_found_by": "The clean boundary is flat, ordered and at 0 K. 4,967 trials on interatomic potentials, ranked by the learned potential PET-MAD, proposed its forms. r²SCAN relaxed the best in a periodic bicrystal, whose boundaries are about 12 Å apart, and this is the lowest that ended soundly, or the simplest that ties with it. It was then set between two perfect crystals at r²SCAN's lattice, which were held at the offset of that bicrystal's grains, and r²SCAN relaxed the 18 Å between them again, in a slab with about 7 Å or more of each.", "tests": "On 15 ordered grain boundaries in 11 conductors, 25 Å of each crystal in the slab changed the resistance by at most 0.5%. Relaxing a region about 10 Å thicker around each of those boundaries changed its resistance by at most 2%. As a second code, SIESTA with TBtrans repeated 200 of our smaller ordered boundaries in PBEsol, on the same structures and by the same formula. Of those, 95 had a guest, and 183 were drawn at random. It gave no result on 2 more. Our DFT code's whole resistance differed from SIESTA's by a median 1.3%, and by at most 20%.", "lab_check": "This method missed its lab check. As a share of what measured polycrystals show for each boundary crossed, which is itself uncertain by up to twofold, the median resistance of clean coincidence boundaries was about 90% in Al, 20% in Cu and 20% in Ni. Against less certain measurements it was about 50% in Au and 80% in Mo. Aluminium's coherent twin resisted 9 times as much as in its one measurement, in each of two programs. Earlier studies by this method missed too, as real boundaries in bulk metals resisted more than the calculated ones.", "results": {"r²SCAN": {"specific_resistance_fOhm_m2": 0.602, "conductance_per_fOhm_m2": 0.9169, "perfect_crystal's_ballistic_conductance_per_fOhm_m2": 2.05, "percent_of_channels_reflected": 55.2, "program's_estimate_of_the_k_sum's_error_in_the_conductance_percent": 0.8}, "PBEsol": {"specific_resistance_fOhm_m2": 0.596, "conductance_per_fOhm_m2": 0.9251, "perfect_crystal's_ballistic_conductance_per_fOhm_m2": 2.06, "percent_of_channels_reflected": 55.1, "program's_estimate_of_the_k_sum's_error_in_the_conductance_percent": 0.8}, "LAK": {"specific_resistance_fOhm_m2": 0.628, "conductance_per_fOhm_m2": 0.889, "perfect_crystal's_ballistic_conductance_per_fOhm_m2": 2.01, "percent_of_channels_reflected": 55.8, "program's_estimate_of_the_k_sum's_error_in_the_conductance_percent": 0.8}, "PBEsol+SOC": {"specific_resistance_fOhm_m2": 0.636, "conductance_per_fOhm_m2": 0.8695, "perfect_crystal's_ballistic_conductance_per_fOhm_m2": 1.95, "percent_of_channels_reflected": 55.3, "program's_estimate_of_the_k_sum's_error_in_the_conductance_percent": 0.9}}, "range_across_methods_as_percent_of_their_mean": 6.5, "resistivity_that_one_such_boundary_across_a_line_every_10_nm_would_add_uOhm_cm": {"r²SCAN": 6.02, "PBEsol": 5.96, "LAK": 6.28, "PBEsol+SOC": 6.36}, "copper_calculated_likewise": {"boundary": "Σ27 (115)[1-10] symmetric tilt boundary", "specific_resistance_fOhm_m2": {"r²SCAN": 0.122, "PBEsol": 0.122, "LAK": 0.124}, "this_boundary's_over_that": {"r²SCAN": 4.9, "PBEsol": 4.9, "LAK": 5.1}}, "the_boundary": {"about": "In r²SCAN, for the clean boundary in the periodic bicrystal. A bond joins atoms within 3.28 Å. An atom is disturbed if its neighbours lie, as a root mean square, over a tenth of the shortest bond from their places in either grain.", "lattice_constants_A": [3.845, 3.845, 3.845], "energy_J_m2": 1.663, "excess_volume_A3_per_A2": 0.34, "repeat's_area_A2": 38.4, "the_boundary's_plane_is": "a glide plane", "disturbed_atoms_per_nm2": 41.7, "net_bonds_missing_per_nm2": 26.0, "shortest_distances_A": {"bicrystal": {"Ir–Ir": 2.61}, "bulk": {"Ir–Ir": 2.72}}}, "its_electrons": {"method": "r²SCAN", "percent_reflected_at_0.15_eV_below_the_Fermi_level_at_it_and_0.15_eV_above": [55, 55, 54], "least_and_most_Bader_charge_e": {"between_the_crystals": {"Ir": [-0.06, 0.04]}, "in_the_lower_crystal": {"Ir": 0.0}}}, "structure": {"repeat_in_the_plane_A": [[5.4376, 0.0, 0.0], [1.3594, 7.0637, 0.0]], "lower_crystal": {"fills_the_heights_below_A": 3.131, "vectors_A": [[-2.7188, 0.0, 0.0], [1.3594, -7.0637, 0.0], [0.0, 2.6162, 0.74]], "atoms_A": [["Ir", 4.078, 5.756, 5.721]]}, "atoms_between_A": [["Ir", 5.438, 4.964, 3.498], ["Ir", 2.719, 4.968, 3.497], ["Ir", 4.08, 0.528, 4.246], ["Ir", 1.359, 0.53, 4.246], ["Ir", 4.074, 3.148, 4.994], ["Ir", 1.362, 3.148, 4.991], ["Ir", 4.08, 5.753, 5.702], ["Ir", 1.357, 5.755, 5.704], ["Ir", 5.435, 1.323, 6.465], ["Ir", 2.723, 1.318, 6.466], ["Ir", 2.716, 3.928, 7.217], ["Ir", 5.445, 3.929, 7.231], ["Ir", 2.719, 6.538, 7.894], ["Ir", 5.439, 6.535, 7.914], ["Ir", 1.353, 2.096, 8.694], ["Ir", 4.087, 2.085, 8.706], ["Ir", 4.071, 4.733, 9.438], ["Ir", 1.365, 4.752, 9.443], ["Ir", 2.71, 0.205, 10.113], ["Ir", 5.44, 0.206, 10.119], ["Ir", 2.721, 2.941, 10.843], ["Ir", 5.439, 3.052, 10.903], ["Ir", 2.725, 5.462, 11.695], ["Ir", 4.079, 1.054, 12.18], ["Ir", 1.36, 1.054, 12.182], ["Ir", 5.444, 5.462, 12.668], ["Ir", 2.72, 3.052, 13.46], ["Ir", 5.44, 2.941, 13.519], ["Ir", 2.721, 0.206, 14.243], ["Ir", 5.429, 0.205, 14.249], ["Ir", 4.083, 4.752, 14.92], ["Ir", 1.353, 4.733, 14.924], ["Ir", 1.368, 2.085, 15.656], ["Ir", 4.072, 2.096, 15.669], ["Ir", 2.72, 6.535, 16.449], ["Ir", 5.438, 6.538, 16.468], ["Ir", 2.726, 3.929, 17.131], ["Ir", 5.434, 3.928, 17.146], ["Ir", 5.442, 1.318, 17.896], ["Ir", 2.716, 1.323, 17.898], ["Ir", 4.076, 5.755, 18.658], ["Ir", 1.362, 5.753, 18.661], ["Ir", 4.081, 3.148, 19.371], ["Ir", 1.355, 3.148, 19.369], ["Ir", 4.078, 0.53, 20.116], ["Ir", 1.361, 0.528, 20.117], ["Ir", 5.438, 4.968, 20.866], ["Ir", 2.719, 4.964, 20.864]], "upper_crystal": {"fills_the_heights_above_A": 21.232, "vectors_A": [[2.7188, 0.0, 0.0], [-1.3594, 7.0637, 0.0], [0.0, -2.6162, 0.74]], "atoms_A": [["Ir", 2.719, 1.308, 17.902]]}}, "run_times": ["r²SCAN relaxation between two leads, in our DFT code (84 atoms): 13 s on one H200.", "r²SCAN transmission in our DFT code (128 atoms): 415 s on one H200.", "PBEsol transmission in our DFT code (128 atoms): 244 s on one H200.", "LAK transmission in our DFT code (128 atoms): 428 s on one H200.", "PBEsol+SOC transmission in our DFT code (128 atoms): 6,695 s on one H200."]}